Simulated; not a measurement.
{"formula": "MnIr3Al4", "space_group": "Pmmm", "property": "electric field gradients and quadrupole couplings", "method": {"name": "r²SCAN", "program": "dft", "known_error": "These runs use the DFT code's usual PAW data, as the ground state did."}, "notes": ["The gradients are for atoms at rest. Vzz is the tensor's principal value of largest size. A coupling is the size of eQVzz/h, for the isotope's tabulated quadrupole moment Q (Stone, IAEA, INDC(NDS)-0833, 2021). A site's number counts its element's sites in the structure's order.", "Spin–orbit coupling is left out, which can move the gradients at and beside Ir. In our tests it moved some heavy elements' by next to nothing, and Bi's in Bi₂Se₃ by over half.", "The gradients are those of the magnetic state, whose order, uneven filling of the orbitals or slight distortion can give a site a gradient or an asymmetry that the structure's symmetry forbids. Where it makes a site's atoms differ, the largest is given. An NQR line leaves out the hyperfine field of that order, which would split it.", "The remaining notes are on the crystal's structure and ground state.", "r²SCAN can give a metal moments that are too large, or that the real one lacks, and can choose the wrong order."], "caution": "Some of these results are doubtful; see the notes after them.", "structure": {"cell": {"a": 2.989, "b": 4.235, "c": 8.507}, "sites": [["Mn", "1a", 0, 0, 0], ["Ir", "1c", 0, 0, 0.5], ["Ir", "2r", 0, 0.5, 0.2488], ["Al", "1f", 0.5, 0.5, 0], ["Al", "1h", 0.5, 0.5, 0.5], ["Al", "2s", 0.5, 0, 0.2508]], "relaxed_in": "r²SCAN", "starting_structure": "a calculated one from the Alexandria database"}, "values": {"sites": {"Mn": {"Vzz_1e21_V_per_m2": -3.95, "asymmetry": 0.06, "isotope": "55Mn", "quadrupole_coupling_size_MHz": 31.5, "highest_NQR_line_MHz": 9.45}, "Ir1": {"Vzz_1e21_V_per_m2": -2.62, "asymmetry": 0.18, "Vzz_axis": "along b", "isotope": "191Ir", "quadrupole_coupling_size_MHz": 51.7, "highest_NQR_line_MHz": 26.0}, "Ir2": {"Vzz_1e21_V_per_m2": -2.41, "asymmetry": 0.9, "Vzz_axis": "along c", "isotope": "191Ir", "quadrupole_coupling_size_MHz": 47.6, "highest_NQR_line_MHz": 26.8}, "Al1": {"Vzz_1e21_V_per_m2": -0.7, "asymmetry": 0.85, "isotope": "27Al", "quadrupole_coupling_size_MHz": 2.47, "highest_NQR_line_MHz": 0.671}, "Al2": {"Vzz_1e21_V_per_m2": 0.24, "asymmetry": 0.33, "isotope": "27Al", "quadrupole_coupling_size_MHz": 0.844, "highest_NQR_line_MHz": 0.248}, "Al3": {"Vzz_1e21_V_per_m2": -0.42, "asymmetry": 0.66, "isotope": "27Al", "quadrupole_coupling_size_MHz": 1.5, "highest_NQR_line_MHz": 0.42}}}, "ground_state": {"method": "r²SCAN", "program": "dft", "energy_above_hull_meV_per_atom": 59, "magnetic_order": "ferromagnetic"}, "notes_on_the_results": {"notes": ["At Ir2, a coarser mesh of k-points changes the gradient by 9%.", "By Löwdin's projections in the DFT code, Ir1's d orbitals hold 8.20 electrons, and dxy + dx²−y² − (dxz + dyz)/2 − dz² is −0.04, with z along the axis of Vzz; Ir2's d orbitals hold 8.21 electrons, and dxy + dx²−y² − (dxz + dyz)/2 − dz² is 0.00, with z along the axis of Vzz. These counts move charge from anions to cations, so they compare only between sites with like neighbours, and to about 0.03 electron. A positive imbalance makes Vzz more positive, but uneven p orbitals, which aren't counted, often outweigh it.", "The gradient at Ir1 and Ir2 is less sure than the known error says.", "At Mn, Al1, Al2 and Al3, a coarser mesh of k-points may change the gradient by up to a quarter, or by 0.04 × 10²¹ V/m² where it is small.", "Where the asymmetry is near 1, Vzz's sign and axis say little."]}, "run_times": {"this_property": ["r²SCAN single point with electric field gradients (8 atoms, 3,528 k-points, spin-polarised): 72 s on 16 vCPUs (Intel Xeon).", "r²SCAN single point with electric field gradients on a coarser k-mesh as a check (8 atoms, 1,728 k-points, spin-polarised): 78 s on 4 vCPUs (Intel Xeon).", "r²SCAN single point (8 atoms, 840 k-points, spin-polarised): 2.0 min on 16 vCPUs (AMD EPYC).", "Together these used 57 vCPU-minutes."]}}